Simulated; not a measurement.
{"formula": "MnCu2Al3", "space_group": "P4/mmm", "property": "magnetic ground state among collinear orders", "method": {"name": "r²SCAN", "program": "dft", "known_error": "On metals of V to Ni other than oxides and halides in our tests, it told rightly whether a magnet has a net moment or is an antiferromagnet in 82 of 96, made strong magnets' net moments 14% too large on average, and gave moments to 13 of 22 that have no magnetic order. Its competing phases and elements may have used any of our builds. Put on one zero, their energies agreed within 0.13 meV per atom in nine of ten, but about one magnetic run in fifty ended in another state."}, "notes": ["The moments are spins alone, and a site's is that within a sphere whose radius is about 0.4 of its atom's shortest bond.", "A label such as Al2 counts that element's sites, in the structure's order.", "Moments that are too large can reverse the polarisation's sign, as they do in iron.", "In our tests r²SCAN made most magnetic metals' net moments too large, a few by over half. A weak moment can be several times too large, and even a large one may not be real."], "caution": "Some of these results are doubtful; see the notes after them.", "values": {"magnetic_order": "ferromagnetic", "kind_of_order_is_decided_in_this_method": false, "net_moment_μB_per_formula_unit": 2.89, "magnetisation_T": 0.43, "site_moments_μB": {"Mn": 3.02, "Al2": -0.06}, "spin_polarisation_at_fermi_level_percent": -23, "list_of_orders": [{"order": "parallel spins", "energy_meV_per_magnetic_atom": 0}, {"order": "spins opposed in none of the Mn–Mn pairs at 2.86 Å, none at 4.05 Å and all at 9.61 Å", "energy_meV_per_magnetic_atom": 4.0}, {"order": "spins opposed in 1/4 of the Mn–Mn pairs at 2.86 Å, half at 4.05 Å and all at 9.61 Å", "energy_meV_per_magnetic_atom": 81}, {"order": "spins opposed in 1/4 of the Mn–Mn pairs at 2.86 Å, half at 4.05 Å and none at 9.61 Å", "energy_meV_per_magnetic_atom": 84}, {"order": "spins opposed in all of the Mn–Mn pairs at 2.86 Å, none at 4.05 Å and all at 9.61 Å", "energy_meV_per_magnetic_atom": 237}]}, "structure": {"cell": {"a": 2.85, "c": 9.713}, "sites": [["Mn", "1a", 0, 0, 0], ["Cu", "2g", 0, 0, 0.3395], ["Al", "1d", 0.5, 0.5, 0.5], ["Al", "2h", 0.5, 0.5, 0.1736]], "relaxed_in": "r²SCAN", "starting_structure": "a calculated one from the Alexandria database"}, "ground_state": {"method": "r²SCAN", "program": "dft", "energy_above_hull_meV_per_atom": 18}, "notes_on_the_results": {"notes": ["By their coarse meshes of k-points, the list's energies can be several meV off.", "The polarisation is averaged over about 0.1 eV, and is negative since it favours the minority spin.", "The magnetic order is undecided, since the lowest states are too close to rank with confidence. One of them has opposed spins and no net moment, and the values are for another.", "This is the lowest state found from nine collinear starts. The list's distances and energies, per Mn, are from rougher runs with fewer k-points, on the structure relaxed from parallel spins. With the two compared states relaxed and with the full k-points, the best other state lies 0.6 meV per Mn higher. The list leaves out further states, from +117 up."]}}